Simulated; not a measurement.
{"material": "amorphous SiO₂/largely crystalline HfO₂ with an oxide layer of 50% Ba and 50% Y, at 3.6×10¹⁴ cations/cm²", "family": "thinner and thicker dipole layers between amorphous silica and largely crystalline hafnia", "design": {"dopant": "Y", "codopant": "Ba", "share": 50, "cations": 4}, "added_cations_1e14_per_cm2": {"Ba": 1.81, "Y": 1.81}, "method": "Learned potentials made this structure. NEP89 quenched the two films, and PET-MAD relaxed them, and then, with every mass set to 25 u, melted the middle of the stack at 5000 K, held it at 3200 K for 4.5 ps, cooled it to 1400 K in 9 ps and then to 100 K, and relaxed it. r²SCAN at 500 eV (PAW, Γ point, dipole correction) then relaxed it for up to 12 steps, towards 0.12 eV/Å. Atoms tagged 0 stayed where the potentials put them, and those tagged 2 moved as one body. The undoped stacks' and crystalline oxides' values were calculated beforehand in the DFT code, with the same PAW files. A threshold shift is the vacuum step of a blank, which is the same stack with a layer of HfO₂, less this stack's. The blank's layer has as many cations as this one. What HSE06 adds to the blank is taken from a blank with eight. No cell was tested for whether bonds still join the silica to the hafnia.", "check_against_measurements": "At this dose the method failed its check. With La, Al and Y, mean shifts from the blank were 0.165 V off, where predicting no shift gives 0.166, though the three came out in the measured order. From the stack with no layer, which wasn't the check's zero, they were 0.05 V off. The measured values were interpolated or scaled from other doses, and the other elements and quantities are unchecked at this one. No measured shift was compared for Ba. Measured with Y alone, in other stacks: −0.14 V for 0.1 nm of its oxide, and −0.22 V for 0.7 nm (Zheng et al., IEEE Transactions on Electron Devices, 2022).", "limits": "There is no silicon channel, gate metal or fixed charge, and the layer was put at the interface by hand. The potentials have no explicit long-range electrostatics. PET-MAD's energies favour large dipoles more than r²SCAN's do, so it probably exaggerates differences between layers. The slab's free faces can set its gap. The melt's height is fixed by an assumed volume for each oxide, which the added thickness mostly repeats.", "note": "This is one small glass. Its step scatters from glass to glass by 0.6 to 1.2 V, depending on the layer, so only the mean of many is a prediction. A state's shares are as the DFT code divides it among the atoms, and another division would give other shares.", "zero_of_the_shifts": "The blank only adds HfO₂ to HfO₂, which should shift nothing, yet its vacuum step lies 0.21 ± 0.05 V from that of the stack with no layer, for an unknown cause. So the zero of these shifts is unsure by about that much, and those from the blank were mostly more negative than the measured ones.", "threshold_shift_of_all_cells_V": {"mean": -0.535, "standard_error": 0.074, "cells": 128, "mean_from_the_stack_with_no_layer": -0.322}, "r2SCAN": {"vacuum_step_hafnia_less_silica_eV": -2.272, "slab_gap_eV": 3.282, "highest_filled_state_shares": {"Si": 0.04, "O": 0.94, "Hf": 0.0, "Y": 0.0, "Ba": 0.02}, "lowest_empty_state_shares": {"Si": 0.0, "O": 0.4, "Hf": 0.6, "Y": 0.0, "Ba": 0.0}, "threshold_shift_V": 0.832, "largest_force_left_eV_per_angstrom": 0.07, "dopants": {"Ba": {"effective_coordination_number": 4.67, "oxygen_bond_angstrom": 2.639, "share_of_its_oxygens_on_Si": 0.75, "share_of_its_oxygens_on_Hf": 0.42}, "Y": {"effective_coordination_number": 5.2, "oxygen_bond_angstrom": 2.254, "share_of_its_oxygens_on_Si": 0.46, "share_of_its_oxygens_on_Hf": 0.62}}, "Si_O_Si_bridges": 43, "oxygens_on_one_Si": 10, "O_O_bonds": 0}, "structure_from_the_learned_potentials": {"cell_angstrom": [10.5, 10.5, 28.0], "elements": "Si Si Si O O Si O Si O O O O O Si O Si O Si O O O Si O O Si O O O O O Si Si Si O Si Si O Si O O O O Si O Si O O O O O Si Si O O O Si Si O O O Si O O Si O O O O O O O O O O Hf O Hf Hf Hf O O Hf O O O O O O Hf Hf O Hf Hf O O Hf Hf O O Hf Hf Hf O O O Hf O Hf O Hf Hf O O O O O Hf O O Hf O O O O O O O O O O Hf O O O O O Hf O O Hf O O O Hf Y Y Ba O O O O O Ba", "tags": "011111111000010101011101111100100011001111100111110000000001000010010111211122221121122112212122121221212111221211121122111121211211222121222221111111111", "positions_angstrom": [[6.223, 4.49, 6.634], [6.019, 4.344, 9.705], [8.385, 2.804, 10.813], [3.707, 2.469, 12.446], [7.587, 7.274, 10.773], [1.24, 5.617, 10.909], [0.89, 5.052, 9.409], [8.393, 8.526, 11.398], [1.722, 7.184, 10.699], [4.187, 0.811, 5.983], [7.568, 8.087, 6.085], [6.368, 3.982, 8.161], [7.666, 4.291, 5.886], [4.799, 8.779, 12.435], [9.73, 7.758, 7.566], [4.904, 1.34, 12.131], [4.166, 2.169, 8.177], [7.614, 2.184, 13.699], [9.373, 4.705, 7.82], [8.662, 2.445, 12.389], [4.132, 9.158, 15.481], [3.03, 8.325, 14.63], [4.89, 8.663, 6.438], [8.457, 8.326, 13.038], [7.35, 7.806, 14.144], [5.582, 5.883, 9.857], [7.489, 6.23, 14.532], [7.409, 9.829, 11.043], [3.679, 10.112, 8.276], [10.27, 10.38, 7.293], [7.427, 0.06, 9.522], [9.988, 9.17, 8.307], [6.169, 7.696, 6.894], [6.127, 0.39, 8.458], [6.141, 7.363, 10.029], [3.901, 3.974, 11.677], [9.416, 6.224, 5.536], [9.2, 7.764, 6.031], [9.785, 3.213, 10.146], [0.118, 5.564, 12.016], [3.357, 8.384, 13.021], [9.967, 8.63, 11.056], [1.106, 8.688, 10.538], [8.571, 9.499, 8.984], [10.389, 3.931, 8.832], [5.095, 8.274, 10.909], [7.934, 1.531, 9.917], [7.307, 3.983, 10.617], [2.463, 4.611, 11.393], [8.115, 0.918, 14.535], [9.216, 4.729, 6.19], [3.746, 9.859, 6.656], [6.428, 7.874, 8.517], [5.076, 3.48, 6.028], [2.205, 9.547, 6.116], [0.645, 10.102, 5.96], [0.906, 2.618, 6.291], [0.977, 9.071, 8.927], [0.717, 1.18, 5.488], [4.732, 3.596, 10.334], [3.995, 2.358, 6.557], [5.842, 6.102, 6.595], [2.51, 2.918, 6.165], [4.596, 0.791, 8.939], [4.735, 0.973, 10.538], [0.59, 2.769, 7.911], [10.373, 3.712, 5.614], [1.73, 9.869, 11.361], [10.183, 8.895, 5.265], [5.871, 7.914, 13.385], [6.22, 2.034, 12.798], [4.722, 4.936, 12.631], [9.704, 4.578, 20.913], [7.608, 3.498, 14.717], [7.85, 4.566, 16.367], [4.398, 4.013, 15.395], [0.954, 0.444, 21.206], [6.203, 8.352, 22.303], [2.699, 3.105, 22.305], [6.203, 9.826, 20.914], [0.94, 3.261, 18.843], [0.779, 4.665, 17.344], [6.203, 1.853, 20.72], [0.972, 0.659, 19.055], [3.166, 6.754, 14.923], [4.451, 1.809, 22.678], [0.953, 1.814, 22.678], [6.001, 0.474, 17.09], [6.081, 1.828, 18.588], [9.703, 3.107, 22.305], [2.704, 9.828, 20.919], [9.47, 7.253, 18.434], [6.2, 3.104, 22.305], [10.064, 0.852, 16.844], [0.953, 7.062, 22.679], [9.706, 8.356, 22.307], [4.298, 9.869, 17.303], [2.704, 1.856, 20.72], [9.354, 3.51, 17.337], [4.453, 0.442, 21.205], [4.451, 5.69, 21.198], [9.857, 1.929, 18.544], [6.206, 7.102, 20.716], [4.536, 5.82, 19.09], [7.949, 1.809, 22.676], [1.086, 9.993, 16.701], [4.702, 8.246, 18.406], [2.614, 1.96, 18.617], [7.954, 7.059, 22.672], [0.952, 5.695, 21.202], [6.32, 7.018, 18.563], [0.949, 4.256, 22.732], [9.566, 5.956, 16.847], [2.772, 0.674, 17.056], [6.535, 3.422, 17.45], [4.452, 4.25, 22.726], [2.488, 3.244, 14.965], [0.966, 4.45, 15.323], [9.709, 1.858, 20.721], [2.704, 8.354, 22.305], [2.713, 5.655, 17.316], [7.728, 8.38, 18.285], [2.331, 8.772, 17.748], [7.999, 1.055, 18.909], [7.951, 4.251, 22.727], [10.13, 8.741, 17.273], [9.706, 9.828, 20.918], [7.96, 5.872, 19.064], [1.747, 1.554, 14.669], [6.202, 4.576, 20.913], [2.86, 7.109, 18.628], [1.526, 8.981, 14.949], [4.454, 7.057, 22.672], [2.702, 7.105, 20.718], [9.714, 7.108, 20.719], [4.382, 0.593, 19.107], [7.952, 5.69, 21.201], [0.85, 6.228, 18.928], [2.7, 4.578, 20.916], [7.953, 0.44, 21.205], [4.455, 9.499, 22.73], [7.952, 9.5, 22.731], [0.955, 9.504, 22.735], [4.451, 4.466, 17.373], [8.081, 10.269, 16.568], [5.133, 5.849, 14.413], [0.074, 6.614, 14.142], [4.377, 3.06, 18.778], [2.548, 3.236, 16.971], [6.059, 5.843, 16.844], [4.907, 10.358, 12.76], [7.44, 8.667, 15.451], [0.305, 0.569, 12.936]]}, "structure_after_r2SCAN": {"cell_angstrom": [10.5, 10.5, 28.0], "elements": "Si Si Si O O Si O Si O O O O O Si O Si O Si O O O Si O O Si O O O O O Si Si Si O Si Si O Si O O O O Si O Si O O O O O Si Si O O O Si Si O O O Si O O Si O O O O O O O O O O Hf O Hf Hf Hf O O Hf O O O O O O Hf Hf O Hf Hf O O Hf Hf O O Hf Hf Hf O O O Hf O Hf O Hf Hf O O O O O Hf O O Hf O O O O O O O O O O Hf O O O O O Hf O O Hf O O O Hf Y Y Ba O O O O O Ba", "tags": "011111111000010101011101111100100011001111100111110000000001000010010111211122221121122112212122121221212111221211121122111121211211222121222221111111111", "positions_angstrom": [[6.223, 4.49, 6.634], [5.924, 4.329, 9.682], [8.318, 2.812, 10.761], [3.59, 2.456, 12.427], [7.505, 7.249, 10.78], [1.184, 5.588, 10.871], [0.976, 4.987, 9.367], [8.322, 8.499, 11.382], [1.65, 7.154, 10.68], [4.187, 0.811, 5.983], [7.568, 8.087, 6.085], [6.368, 3.982, 8.161], [7.666, 4.291, 5.886], [4.662, 8.736, 12.293], [9.73, 7.758, 7.566], [4.763, 1.284, 12.117], [4.166, 2.169, 8.177], [7.493, 2.083, 13.595], [9.373, 4.705, 7.82], [8.555, 2.396, 12.329], [3.868, 8.879, 15.215], [2.738, 8.144, 14.31], [4.89, 8.663, 6.438], [8.328, 8.308, 13.032], [7.15, 7.707, 14.026], [5.504, 5.874, 9.824], [7.322, 6.135, 14.384], [7.377, 9.826, 11.026], [3.679, 10.112, 8.276], [10.27, 10.38, 7.293], [7.42, 0.052, 9.502], [9.988, 9.17, 8.307], [6.169, 7.696, 6.894], [6.127, 0.39, 8.458], [6.083, 7.344, 9.99], [3.835, 3.959, 11.63], [9.416, 6.224, 5.536], [9.2, 7.764, 6.031], [9.721, 3.264, 10.135], [-0.054, 5.499, 11.836], [3.222, 8.22, 12.754], [9.906, 8.581, 11.07], [1.057, 8.661, 10.532], [8.571, 9.499, 8.984], [10.389, 3.931, 8.832], [5.024, 8.327, 10.762], [7.948, 1.518, 9.869], [7.178, 3.933, 10.625], [2.38, 4.623, 11.512], [7.972, 0.778, 14.383], [9.216, 4.729, 6.19], [3.746, 9.859, 6.656], [6.428, 7.874, 8.517], [5.076, 3.48, 6.028], [2.205, 9.547, 6.116], [0.645, 10.102, 5.96], [0.906, 2.618, 6.291], [0.977, 9.071, 8.927], [0.717, 1.18, 5.488], [4.588, 3.596, 10.244], [3.995, 2.358, 6.557], [5.842, 6.102, 6.595], [2.51, 2.918, 6.165], [4.596, 0.791, 8.939], [4.666, 0.968, 10.529], [0.59, 2.769, 7.911], [10.373, 3.712, 5.614], [1.65, 9.849, 11.362], [10.183, 8.895, 5.265], [5.724, 7.828, 13.193], [6.088, 1.949, 12.751], [4.789, 4.876, 12.485], [9.489, 4.377, 20.596], [7.487, 3.383, 14.598], [7.653, 4.491, 16.196], [4.171, 3.913, 15.122], [0.74, 0.242, 20.889], [5.989, 8.15, 21.986], [2.485, 2.904, 21.988], [5.989, 9.624, 20.597], [0.763, 3.062, 18.548], [0.597, 4.463, 17.055], [5.988, 1.652, 20.403], [0.766, 0.46, 18.754], [2.76, 6.566, 14.579], [4.237, 1.607, 22.361], [0.738, 1.612, 22.361], [5.779, 0.331, 16.775], [5.866, 1.652, 18.282], [9.488, 2.906, 21.988], [2.49, 9.627, 20.602], [9.28, 7.094, 18.132], [5.985, 2.903, 21.988], [9.88, 0.711, 16.562], [0.738, 6.86, 22.362], [9.492, 8.155, 21.99], [4.113, 9.686, 16.978], [2.489, 1.654, 20.403], [9.141, 3.376, 17.135], [4.238, 0.24, 20.888], [4.236, 5.489, 20.881], [9.654, 1.764, 18.25], [5.992, 6.901, 20.399], [4.323, 5.637, 18.792], [7.734, 1.608, 22.359], [0.884, 9.85, 16.378], [4.476, 8.062, 18.091], [2.415, 1.752, 18.306], [7.739, 6.857, 22.355], [0.738, 5.494, 20.885], [6.106, 6.87, 18.272], [0.734, 4.054, 22.415], [9.392, 5.799, 16.565], [2.59, 0.474, 16.752], [6.299, 3.29, 17.221], [4.237, 4.048, 22.409], [2.298, 3.049, 14.659], [0.75, 4.212, 15.051], [9.494, 1.656, 20.404], [2.489, 8.153, 21.988], [2.512, 5.489, 17.01], [7.545, 8.215, 18.096], [2.084, 8.588, 17.442], [7.788, 0.863, 18.591], [7.737, 4.05, 22.41], [9.884, 8.586, 16.926], [9.491, 9.627, 20.601], [7.746, 5.676, 18.71], [1.542, 1.342, 14.5], [5.988, 4.374, 20.596], [2.641, 6.94, 18.313], [1.266, 8.852, 14.61], [4.24, 6.855, 22.355], [2.487, 6.904, 20.401], [9.499, 6.906, 20.402], [4.178, 0.382, 18.802], [7.737, 5.489, 20.884], [0.645, 6.037, 18.636], [2.485, 4.376, 20.6], [7.738, 0.239, 20.888], [4.24, 9.297, 22.413], [7.737, 9.299, 22.414], [0.741, 9.302, 22.418], [4.243, 4.266, 17.109], [7.893, 10.104, 16.363], [4.874, 5.827, 14.278], [-0.17, 6.445, 13.986], [4.156, 2.855, 18.516], [2.376, 3.046, 16.684], [5.81, 5.704, 16.571], [4.702, 10.295, 12.732], [7.019, 8.517, 15.368], [0.013, 0.437, 12.791]]}, "run_times": ["melt and quench of 2 cells with the learned potential PET-MAD, 64 runs (153 atoms): 1,870 to 5,090 s each on 4 vCPUs (AMD EPYC, Intel Xeon).", "r²SCAN relaxation, 128 runs (153 atoms): 103 to 1,250 s each on 16 vCPUs (AMD EPYC, Intel Xeon).", "HSE06 single point, 4 runs (153 atoms): 381 to 768 s each on 16 vCPUs (AMD EPYC, Intel Xeon)."]}